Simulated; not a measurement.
{"formula": "Mo2Se3S", "space_group": "P3m1", "property": "point defect", "of": {"defect": "Nb on Mo's site", "site": ["Mo", "1a", 0, 0, 0]}, "method": {"name": "DD-RSH-CAM supercell at one k-point, with the atoms held where r²SCAN+rVV10 left them after a search in PBEsol, and corrected for its size", "program": "VASP 6.6.1, with our DFT code for the band gap and the permittivities, and pydefect 0.10.1 for the correction", "known_error": "Four deep acceptors' levels were 0.4 to 1.2 eV deeper than measured."}, "notes": ["Where Nb has a partly filled d or f shell, its levels are less sure, since its structures and spins are r²SCAN's, and a hybrid too can misplace such a shell.", "Only the nearest neighbours are listed, so longer bonds may be left out."], "caution": "Some of these results are doubtful; see the notes after them.", "values": {"host_band_gap_eV": 1.23, "stable_charges": [0, -1], "transition_levels": [{"charges": "0/-1", "above_valence_band_eV": null, "below_conduction_band_eV": null}]}, "structure": {"cell": {"a": 3.271, "c": 12.923}, "sites": [["Mo", "1a", 0, 0, 0], ["Mo", "1b", "1/3", "2/3", 0.4902], ["Se", "1a", 0, 0, 0.361], ["Se", "1a", 0, 0, 0.6193], ["Se", "1b", "1/3", "2/3", 0.8699], ["S", "1b", "1/3", "2/3", 0.117]], "relaxed_in": "r²SCAN+rVV10", "starting_structure": "a calculated one from the Open Quantum Materials Database"}, "ground_state": {"method": "r²SCAN+rVV10", "program": "our DFT code", "energy_above_hull_meV_per_atom": 7, "magnetic_order": "none"}, "notes_on_the_results": {"notes": ["Charges from +1 to −1 were calculated, in a supercell of 54 atoms whose images lie 9.8 Å apart. There, at one mean-value k-point, away from Γ, VASP relaxed nine defect structures with PBEsol, and then, with r²SCAN+rVV10, the best at each charge that the defect held. A relaxation stops, often at its first step in the second functional, once it is predicted to gain under 4 meV more in the first or 8 meV in the second, and that gain is counted. One that runs out of steps may have up to 50 meV left. The size correction (after Kumagai and Oba) uses a static permittivity of 6.6 to 16.1 by axis. Of two sites it is on the one that is lowest at a charge of +1, by 0.38 eV in PBEsol. Its other charges were started only there, and on another site its levels may differ.", "VASP then ran DD-RSH-CAM on two of the defect's structures and on the perfect cell, with the atoms held. Those are the states that were stable in r²SCAN or might become so, and the hybrid hasn't tested any other charge. The valence-band top is the perfect cell's highest level, moved by r²SCAN's step from its k-point to the true top, and the gap of 1.2 eV is DD-RSH-CAM's by our DFT code. DD-RSH-CAM's share of exact exchange falls from 100% at short range to 8% at long range, which is the inverse of the crystal's electronic permittivity, and is half way between at 0.4 Å. Where a band edge is made of d levels whose shell isn't full, DD-RSH-CAM's gap can be far too wide: by 1 to 3 eV in the monoxides from MnO to NiO (Liu et al., 2020, J. Phys.: Condens. Matter 32, 015502). In our tests it is 0.7 eV too wide in TiO₂, whose shell is empty, and in LiCoO₂, whose cobalt has no moment, it is 6.5 eV where HSE06 gives 4.2.", "A carrier is widely spread in the hybrid. In so small a cell its exchange with itself and the size correction then make its level too deep, so that isn't settled. In our tests such acceptors came out 0.15 to 0.35 eV deeper than measured.", "As the Fermi level rises through the gap, the defect's charge goes from 0 to −1. (0/−1) isn't settled, and came out 0.30 eV above the valence-band top and 0.93 eV below the conduction-band bottom. No positive state was found to be stable in the gap.", "Counting from the valence-band top, the study from r²SCAN+rVV10's energies, in HSE06's gap of 1.2 eV, has (0/−1) shallow, about 0.085 eV from the valence-band top by a hydrogen-like model.", "At a charge of 0, with one unpaired electron and 56% of the atoms' spin on six Mo, it has 3 S at 2.46 Å and 3 Se at 2.58 Å, where Mo had 3 S at 2.42 Å and 3 Se at 2.53 Å. At a charge of −1, it has 3 S at 2.47 Å and 3 Se at 2.58 Å, where Mo had 3 S at 2.42 Å and 3 Se at 2.53 Å.", "At a charge of 0 a carrier has a wide orbital, which in so small a cell gains up to 0.14 eV too much by exchange with itself, so it may be bound that much less.", "The remaining notes are on the crystal's structure and ground state.", "At its size, the gap in r²SCAN+rVV10 is typically 20 to 40% too narrow, by our tests, and can be under half the real one."]}, "run_times": {"this_property": ["Our DFT code, r²SCAN DFPT permittivity and Born charges with their ground state (6 atoms, 225 k-points, 225-point k-mesh for the density and further k-points of its own for the field's response): 12 s on 16 vCPUs (AMD EPYC).", "Our DFT code, RPA@r²SCAN dielectric matrix at one q-point with its ground state (6 atoms, 9 k-points, 1,075 empty bands, 150 eV screening cutoff): 21 s on 16 vCPUs (AMD EPYC).", "Our DFT code, DD-RSH-CAM single point, 2 runs (6 atoms, 144 k-points): 37 to 49 s each on 16 vCPUs (AMD EPYC).", "Our DFT code, DD-RSH-CAM's screened stand-in single point with band energies (6 atoms, 144 k-points, bands at 2 k-points): 52 s on 16 vCPUs (AMD EPYC).", "Our DFT code, r²SCAN single point, 2 runs (6 atoms): 4 s (98 k-points) and 7 s (432 k-points) on 4 vCPUs (AMD EPYC).", "Our DFT code, r²SCAN single point with band energies, 3 runs (6 atoms, 225 k-points): from 5 s (bands at 12 k-points) to 13 s (bands at 123 k-points) on 4 vCPUs (AMD EPYC), summing to 27 s.", "Our DFT code, HSE06 single point with band energies (6 atoms, 144 k-points, bands at 2 k-points): 42 s on 16 vCPUs (AMD EPYC).", "Our DFT code, HSE06 single point (6 atoms, 144 k-points): 31 s on 16 vCPUs (AMD EPYC).", "Our DFT code, r²SCAN DFPT Γ-point phonons, permittivity and Born charges with their ground state (6 atoms, 225 k-points, 225-point k-mesh for the density and further k-points of its own for the field's response): 28 s on 16 vCPUs (AMD EPYC).", "pydefect, finite-size charge corrections, 9 runs: 2 to 3 s each on 4 vCPUs (AMD EPYC), summing to 20 s.", "Its runs, timed or not, include those on the perfect crystal, and the semilocal search for the defect's structures."]}}